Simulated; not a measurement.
{"property": "how strain changes a hop's barrier", "host": "zinc-blende ZnTe", "formula": "ZnTe", "defect": "Ca on a site of Zn paired with a vacancy of Zn", "symbol": "Ca_Zn–v_Zn", "method": "Plane-wave PAW DFT, in a supercell of 256 sites with one k-point away from Γ, Gaussian smearing of 0.01 eV and no symmetry, at 0 K and without vibrations, dispersion or spin–orbit coupling. The starts are the lowest form and the highest saddle of the lowest path for long-range travel that a search with elastic bands had found in r²SCAN, without strain and with an older build. That path keeps the vacancy within 6.0 Å of the guest. r²SCAN relaxed the atoms to 0.005 eV/Å without strain, and to 0.01 at each strain of the series. The saddle, to twice those forces, came from a minimum-mode search that tested its curvature and order once but not its ends, and was mostly followed by relaxations across that mode and our own Newton steps along it. HSE06, PBEsol and DD-r²SCAN each moved the atoms again, without strain. Each method has its own lattice and elastic constants, and its cutoff's middle is 450 eV in r²SCAN, 390 eV in HSE06, 390 eV in PBEsol and 450 eV in DD-r²SCAN. DD-r²SCAN is a dielectric-dependent global hybrid on r²SCAN, whose 12.7% of exact exchange is the inverse of r²SCAN's optical permittivity. Each relaxed cell was searched for lower electronic states. A strained one starts from the unstrained structure and magnetic order, so another form may come lower under strain. Dipoles come from the stress less the perfect supercell's, averaged over the defect's own symmetry. Charged formation energies have Kumagai and Oba's correction, with r²SCAN's static permittivity and its slope in the strain. Their dipoles take the band edge's own slope, in place of the program's estimated offset. A barrier is a plain difference of energies.", "known_error": "This kind missed its check against measurements. The main methods missed five measured migration volumes, all small, by 93% of their mean size on average. Only one was in a host with a gap, germanium, where r²SCAN has the right sign but over twice the size. No saddle's anisotropy was checked. A migration volume can depend on the supercell's size, mostly in oxides and Ge. In r²SCAN a larger supercell changed 13 of 77 migration volumes by over 10% and 0.5 Å³, with a median of 19% among those. Ten of them were among the 32 in oxides, and two among the five in Ge.", "definitions": "Strain and stress are positive in tension. The conventional cell's a lies along x and its b in the plane of x and y, and tensors are listed as xx, yy, zz, yz, xz and xy. The elastic dipole is minus the formation energy's slope in the strain, with the atoms' chemical potentials fixed. The relaxation volume is that energy's slope in the pressure, where 1 Å³ is 6.24 meV/GPa. It's the crystal's change of volume at a fixed number of sites. An atom's listed neighbours are only its nearest, and may leave out bonds that are over about a tenth longer. So these volumes and the series leave out the new site that a vacancy's atom may take elsewhere, which its formation volume and enthalpy would include. A charged defect's values depend on where its electrons go, and have the Fermi level tied to the valence band's top unless they name the conduction band. Where a strain splits either edge, dipoles and slopes take its mean. The barrier is the saddle's energy over the lowest form's, which needn't lie beside it, and leaves out the defect's formation. The migration dipole is the saddle's less the mean over the lowest form's orientations, and a positive migration volume means that pressure raises the barrier. Under biaxial strain the crystal is a film on the named plane with a free face, and under uniaxial stress a bar along the named direction with free sides, both by linear elasticity. Slopes are for the printed orientation under each equivalent plane or direction. The series takes at each sign the one that lowers the energy most, as if the defect could turn, and does so for the form and the saddle separately, so it gives the easiest copy of this hop, which needn't be enough for long-range travel. The barrier's slopes hold only while a strain splits the lowest form's orientations by less than kT.", "notes": ["Another saddle on the path lay within 0.15 eV of this one, and could become the highest under strain.", "This charge needn't be the stable one at a given Fermi level.", "PBEsol has no value for the saddle, since an atom moved 0.38 Å from r²SCAN's structure.", "The test that the saddle is of first order didn't settle.", "At a volume change of -1.5% in r²SCAN, the saddle may have changed its form, as an atom moved 0.32 Å.", "At a volume change of +1.5% in r²SCAN, the saddle may have changed its form, as an atom moved 0.38 Å.", "At a biaxial strain of -2% in r²SCAN, the saddle may have changed its form, as an atom moved 0.36 Å.", "At a biaxial strain of -1% in r²SCAN, the saddle may have changed its form, as an atom moved 0.32 Å.", "At a uniaxial strain of -1% in r²SCAN, the saddle may have changed its form, as an atom moved 0.32 Å."], "host_crystal": {"space_group": "F-43m", "a_b_c_Å": {"r²SCAN": [6.114, 6.114, 6.114], "HSE06": [6.146, 6.146, 6.146], "PBEsol": [6.066, 6.066, 6.066], "DD-r²SCAN": [6.111, 6.111, 6.111]}, "volume_per_atom_Å3": {"r²SCAN": 28.57, "HSE06": 29.02, "PBEsol": 27.9, "DD-r²SCAN": 28.53}, "bulk_modulus_GPa": {"r²SCAN": 50, "HSE06": 48, "PBEsol": 50, "DD-r²SCAN": 51}, "elastic_constants_in_r²SCAN_GPa": {"C11": 72, "C12": 39, "C44": 34}, "band_gap_eV": {"r²SCAN": 1.8, "HSE06": 2.16, "PBEsol": 1.24, "DD-r²SCAN": 2.5}, "gap_under_pressure_meV_per_GPa": {"r²SCAN": 101.0, "HSE06": 109.3, "PBEsol": 94.1, "DD-r²SCAN": 105.4}}, "lowest_form": {"charge": -2, "net_spin_μB": 0, "structure_in_r²SCAN": {"point_group_within_0.04_Å": "mm2", "in_words": "One Ca lies between the sites, with 1 Te at 2.89 Å, 4 Te at 3.11 Å, 2 Zn at 3.19 Å and 1 Te at 3.44 Å. A site of Zn, which in the perfect crystal has 4 neighbours at a mean 2.65 Å, is empty, with 1 Te at 2.43 Å and 3 Te at 2.71 to 2.82 Å from its middle. A second has the same distances.", "nearest_atoms_Å": ["Ca 0.00 0.00 0.72", "Te -2.93 -2.93 -1.77", "Te 2.93 2.93 -1.77", "Te 0.06 -3.07 1.22", "Te -3.07 0.06 1.22", "Te 3.07 -0.06 1.22", "Te -0.06 3.07 1.22", "Te 0.00 0.00 -2.17", "Zn -1.72 1.72 2.78", "Zn 1.72 -1.72 2.78", "Te 0.00 0.00 4.16"]}, "Bader_charges_and_volumes_in_r²SCAN": "Ca +1.44 e and 14.3 Å³; the perfect host's Te -0.61 e and 40.1 Å³; the perfect host's Zn +0.61 e and 17.0 Å³", "elastic_dipole_eV": {"r²SCAN": [-0.4, -0.4, 1.9, 0.0, 0.0, -2.7], "HSE06": [-0.4, -0.4, 2.1, 0.0, 0.0, -2.7], "PBEsol": [-2.3, -2.3, -0.2, 0.0, 0.0, -2.7], "DD-r²SCAN": [-0.2, -0.2, 2.3, 0.0, 0.0, -2.8]}, "relaxation_volume_Å3": {"r²SCAN": 1.1, "HSE06": 1.5, "PBEsol": -5.1, "DD-r²SCAN": 1.9}, "relaxation_volume_with_the_Fermi_level_at_the_conduction_band_Å3": {"r²SCAN": -31.2, "HSE06": -33.6, "PBEsol": -35.3, "DD-r²SCAN": -31.9}}, "saddle": {"charge": -2, "net_spin_μB": 0, "structure_in_r²SCAN": {"point_group_within_0.04_Å": "1", "in_words": "One Ca has 4 Te at 2.94 to 3.02 Å, and lies 0.17 Å from a site of Zn, which in the perfect crystal has 4 neighbours at a mean 2.65 Å. One Zn lies between the sites, with 1 Te at 2.50 Å and 2 Te at 2.77 to 2.84 Å. A site of Zn, which in the perfect crystal has 4 neighbours at a mean 2.65 Å, is empty, with 1 Te at 2.31 Å, 2 Te at 2.48 to 2.60 Å and 1 Te at 2.93 Å from its middle. A site of Zn, which in the perfect crystal has 4 neighbours at a mean 2.65 Å, is empty, with 1 Te at 2.31 Å, 1 Te at 2.50 Å and 2 Te at 2.65 to 2.71 Å from its middle. The host's other largest moves are Te by 0.46 Å, Te by 0.37 Å, Te by 0.36 Å and Zn by 0.32 Å.", "nearest_atoms_Å": ["Ca -1.32 -2.18 -1.26", "Zn 0.66 0.28 0.56", "Te -2.66 -0.29 0.58", "Te 0.55 -0.32 -2.61", "Te -2.58 2.42 3.32", "Te 3.32 2.41 -2.58", "Te 0.43 2.75 0.25", "Te 0.40 -0.58 3.26", "Te 3.28 -0.61 0.43", "Te -2.98 -3.91 -2.96", "Te 0.51 -3.77 0.53", "Zn 2.06 -2.26 2.09"]}, "Bader_charges_and_volumes_in_r²SCAN": "Ca +1.43 e and 15.9 Å³; Zn +0.65 e and 17.1 Å³", "elastic_dipole_eV": {"r²SCAN": [0.3, 4.3, -0.3, 0.7, 2.7, 0.4], "HSE06": [0.7, 4.1, -0.5, 0.6, 2.4, 0.3], "DD-r²SCAN": [1.1, 4.9, 1.1, 0.6, 2.7, 0.6]}, "relaxation_volume_Å3": {"r²SCAN": 4.7, "HSE06": 4.8, "DD-r²SCAN": 7.4}, "relaxation_volume_with_the_Fermi_level_at_the_conduction_band_Å3": {"r²SCAN": -27.7, "HSE06": -30.2, "DD-r²SCAN": -26.4}}, "hop": {"largest_moves_between_its_ends": "Zn by (3.0, 0.0, -3.0) Å", "barrier_eV": {"r²SCAN": 1.61, "HSE06": 1.52, "DD-r²SCAN": 1.63}, "migration_dipole_eV": {"r²SCAN": [0.0, 4.0, -0.6, 0.7, 2.7, 0.4], "HSE06": [0.2, 3.7, -0.9, 0.6, 2.4, 0.3], "DD-r²SCAN": [0.5, 4.4, 0.5, 0.6, 2.7, 0.6]}, "migration_volume_Å3": {"r²SCAN": 3.6, "HSE06": 3.4, "DD-r²SCAN": 5.5}, "slopes_of_the_barrier": {"meV_per_%_of_biaxial_strain": {"(0 0 1)": {"r²SCAN": -46, "HSE06": -50, "DD-r²SCAN": -43}, "(0 1 0)": {"r²SCAN": 49, "HSE06": 47, "DD-r²SCAN": 38}, "(1 0 0)": {"r²SCAN": -33, "HSE06": -25, "DD-r²SCAN": -43}}, "meV_per_%_of_strain_under_uniaxial_stress": {"[1 1 0]": {"r²SCAN": -28, "HSE06": -28, "DD-r²SCAN": -27}, "[1 -1 0]": {"r²SCAN": -19, "HSE06": -21, "DD-r²SCAN": -16}, "[1 0 -1]": {"r²SCAN": 51, "HSE06": 48, "DD-r²SCAN": 46}, "[0 1 1]": {"r²SCAN": -23, "HSE06": -18, "DD-r²SCAN": -27}, "[0 1 -1]": {"r²SCAN": -10, "HSE06": -6, "DD-r²SCAN": -16}, "[1 0 1]": {"r²SCAN": -3, "HSE06": -2, "DD-r²SCAN": -8}}}, "classical_rates_with_an_assumed_prefactor_of_1e13_per_s": {"at_400_°C": {"log10_of_hops_per_s": {"r²SCAN": 0.9, "HSE06": 1.6, "DD-r²SCAN": 0.8}, "factor_at_1_GPa_of_pressure": {"r²SCAN": 0.68, "HSE06": 0.69, "DD-r²SCAN": 0.55}, "range_of_the_methods_in_decades": 0.8}}}, "agreement_of_the_methods": "Each of the defect's volumes and slopes has 3 to 4 methods. Of the 14 that aren't close to zero, they differ on the sign of 1 (the volume of the lowest form), and their range is a median 29% of the largest size.", "series_in_r²SCAN": {"hydrostatic_pressure": {"volume_change_%": [-1.5, 0.0, 1.5], "pressure_GPa": [0.77, 0.0, -0.72], "lowest_form": {"mean_distance_from_Ca_to_its_5_nearest_Te_Å": [3.046, 3.065, 3.085], "mean_distance_from_an_empty_site_of_Zn_to_its_neighbours_Å": [2.641, 2.67, 2.699]}, "saddle": {"mean_distance_from_Ca_to_its_4_nearest_Te_Å": [2.956, 2.968, 2.984], "mean_distance_from_an_empty_site_of_Zn_to_its_neighbours_less_any_that_has_left_its_site_Å": [2.521, 2.562, 2.611]}, "barrier_eV": [1.618, 1.613, 1.579]}, "biaxial_strain_on_(0 0 1)_unless_another_is_named": {"strain_%": [-2.0, -1.0, 0.0, 1.0, 2.0], "stress_GPa": [-1.47, -0.71, 0.0, 0.66, 1.27], "volume_change_per_unit_strain": 0.91, "lowest_form": {"plane": ["(0 0 1)", "(0 0 1)", null, "(0 1 0)", "(0 1 0)"], "mean_distance_from_Ca_to_its_5_nearest_Te_Å": [3.033, 3.049, 3.065, 3.075, 3.085], "mean_distance_from_an_empty_site_of_Zn_to_its_neighbours_Å": [2.645, 2.657, 2.67, 2.689, 2.712]}, "saddle": {"plane": ["(0 1 0)", "(0 1 0)", null, "(0 0 1)", "(0 0 1)"], "mean_distance_from_Ca_to_its_4_nearest_Te_Å": [2.957, 2.962, 2.968, 2.977, 2.985], "mean_distance_from_an_empty_site_of_Zn_to_its_neighbours_less_any_that_has_left_its_site_Å": [2.51, 2.529, 2.562, 2.591, 2.615]}, "barrier_eV": [1.528, 1.577, 1.613, 1.571, 1.518]}, "uniaxial_stress_along_[1 1 0]_unless_another_is_named": {"strain_%": [-1.0, 0.0, 1.0], "stress_GPa": [-0.69, 0.0, 0.66], "volume_change_per_unit_strain": 0.45, "lowest_form": {"direction": ["[1 1 0]", null, "[1 -1 0]"], "mean_distance_from_Ca_to_its_5_nearest_Te_Å": [3.061, 3.065, 3.078], "mean_distance_from_an_empty_site_of_Zn_to_its_neighbours_Å": [2.662, 2.67, 2.675]}, "saddle": {"direction": ["[1 0 -1]", null, "[1 1 0]"], "mean_distance_from_Ca_to_its_4_nearest_Te_Å": [2.965, 2.968, 2.974], "mean_distance_from_an_empty_site_of_Zn_to_its_neighbours_less_any_that_has_left_its_site_Å": [2.538, 2.562, 2.576]}, "barrier_eV": [1.593, 1.613, 1.592]}}, "run_times": ["r²SCAN relaxation and search for lower states of the perfect supercell, in the DFT code (256 atoms): 494 s on 32 vCPUs (AMD EPYC).", "r²SCAN relaxation and search for lower states, in the DFT code (255 atoms): 707 s on 32 vCPUs (Intel Xeon 6975P-C).", "r²SCAN relaxations and searches for lower states under strain of the perfect supercell, in the DFT code, 6 runs (256 atoms): 1,006 to 2,135 s each on 32 vCPUs (AMD EPYC 9755, Intel Xeon 6975P-C).", "r²SCAN relaxations and searches for lower states under strain, in the DFT code (255 atoms): 5,186 s on 32 vCPUs (AMD EPYC 9755).", "r²SCAN saddle search and search for lower states, in the DFT code (255 atoms): 3,479 s on 32 vCPUs (AMD EPYC 9755).", "r²SCAN saddle searches and searches for lower states under strain, in the DFT code (255 atoms): 17,845 s on 32 vCPUs (AMD EPYC 9755).", "HSE06 relaxation and search for lower states of the perfect supercell, in the DFT code (256 atoms): 110 s on one H100.", "HSE06 relaxation and search for lower states, in the DFT code (255 atoms): 111 s on one H100.", "HSE06 saddle search and search for lower states, in the DFT code (255 atoms): 116 s on one H100.", "PBEsol relaxation and search for lower states of the perfect supercell, in the DFT code (256 atoms): 418 s on 32 vCPUs (AMD EPYC 9755).", "PBEsol relaxation and search for lower states, in the DFT code (255 atoms): 465 s on 32 vCPUs (Intel Xeon 6975P-C).", "PBEsol saddle search and search for lower states, in the DFT code (255 atoms): 1,743 s on 32 vCPUs (AMD EPYC 9755).", "DD-r²SCAN relaxation and search for lower states of the perfect supercell, in the DFT code (256 atoms): 155 s on one H100.", "DD-r²SCAN relaxation and search for lower states, in the DFT code (255 atoms): 152 s on one H100.", "DD-r²SCAN saddle search and search for lower states, in the DFT code (255 atoms): 196 s on one H100."]}